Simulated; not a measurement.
{"formula": "SiO2", "space_group": "Pmma", "property": "electric field gradients and quadrupole couplings", "method": {"name": "r²SCAN", "program": "dft", "known_error": "In our tests on 74 crystals, 83 quadrupole couplings of various elements lay typically 10% from the measured ones, and within 25% four times in five, though small ones can be far off."}, "notes": ["The gradients are for atoms at rest. Vzz is the tensor's principal value of largest size. A coupling is the size of eQVzz/h, for the isotope's tabulated quadrupole moment Q (Stone, IAEA, INDC(NDS)-0833, 2021). A site's number counts its element's sites in the structure's order.", "The remaining notes are on the crystal's structure and ground state.", "The gap in r²SCAN is typically 20 to 30% too narrow, by our tests."], "caution": "The crystal's structure or ground state is in some doubt; see the notes after the results.", "structure": {"cell": {"a": 5.239, "b": 7.427, "c": 8.13}, "sites": [["Si", "2e", 0.25, 0, 0.1132], ["Si", "4k", 0.25, 0.288, 0.3953], ["O", "2a", 0, 0, 0], ["O", "2f", 0.25, 0.5, 0.3536], ["O", "4h", 0, 0.2355, 0.5], ["O", "4k", 0.25, 0.1788, 0.2253]], "relaxed_in": "r²SCAN", "starting_structure": "a calculated one from the Alexandria database"}, "values": {"sites": {"Si1": {"Vzz_1e21_V_per_m2": 0.44, "asymmetry": 0.41}, "Si2": {"Vzz_1e21_V_per_m2": 0.83, "asymmetry": 0.54}, "O1": {"Vzz_1e21_V_per_m2": 10.3, "asymmetry": 0.02, "Vzz_axis": "towards a neighbouring Si", "isotope": "17O", "quadrupole_coupling_size_MHz": 6.35, "highest_NQR_line_MHz": 1.91}, "O2": {"Vzz_1e21_V_per_m2": 9.53, "asymmetry": 0.08, "Vzz_axis": "along b", "isotope": "17O", "quadrupole_coupling_size_MHz": 5.9, "highest_NQR_line_MHz": 1.77}, "O3": {"Vzz_1e21_V_per_m2": 9.45, "asymmetry": 0.13, "Vzz_axis": "at 14° to its shortest bond (to Si)", "isotope": "17O", "quadrupole_coupling_size_MHz": 5.85, "highest_NQR_line_MHz": 1.75}, "O4": {"Vzz_1e21_V_per_m2": 9.72, "asymmetry": 0.12, "Vzz_axis": "at 13° to its shortest bond (to Si)", "isotope": "17O", "quadrupole_coupling_size_MHz": 6.01, "highest_NQR_line_MHz": 1.8}}}, "ground_state": {"method": "r²SCAN", "program": "dft", "energy_above_hull_meV_per_atom": 20, "magnetic_order": "none"}, "notes_on_the_results": {"notes": ["By Löwdin's projections, O1's p orbital along the axis of Vzz holds 1.60 electrons, and the two across it 1.83 each on average; O2's p orbital along the axis of Vzz holds 1.59 electrons, and the two across it 1.82 each on average; O4's p orbital along the axis of Vzz holds 1.59 electrons, and the two across it 1.82 each on average. These counts move charge from anions to cations, so they compare only between sites with like neighbours, and to about 0.03 electron. In our tests such counts followed large changes of a gradient, but not always those of about 10%.", "The remaining notes are on the crystal's structure and ground state.", "The crystal lies 20 meV per atom above another structure of this formula, a measured one (COD 9005017) in space group P3_221."]}, "run_times": {"this_property": ["r²SCAN single point with electric field gradients (18 atoms, 128 k-points): 13 s on 4 vCPUs (Intel Xeon).", "r²SCAN single point (18 atoms, 128 k-points): 19 s on 4 vCPUs (Intel Xeon).", "Together these used 2.1 vCPU-minutes."]}}